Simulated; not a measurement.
{"material": "amorphous Fe₃₈Co₂₇B₂₄Sc₁₁", "nominal_atomic_percent": {"B": 24.0, "Co": 27.0, "Fe": 38.0, "Sc": 11.0}, "how_its_cells_were_made": "The learned potential PET-OMat-S 1.0 cooled 4 melts of about 100 atoms (starting temperature 2600 to 3300 K) at 72 to 89 K/ps, with its pressure corrected to DFT's, to 45% of their starting temperature, and then to 300 K in a few ps. VASP, in r²SCAN at one k-point, with collinear spin from a ferromagnetic start, then relaxed each glass's atoms and volume at 0 K. So fast a quench leaves more disorder than a real glass has, and the composition may really crystallise or unmix.", "cell": "Number 1 of 4. One cell's values scatter about the glass's.", "atoms_in_the_cell": {"B": 24, "Co": 27, "Fe": 38, "Sc": 11}, "structure": {"method": "A learned potential's quench, relaxed in r²SCAN by VASP.", "cubic_cell_side_angstrom": 10.336, "positions_angstrom": {"B": [[9.42, 5.08, 1.21], [3.7, 10.33, 9.08], [8.43, 3.77, 7.87], [0.47, 0.22, 3.17], [0.27, 0.48, 0.81], [9.93, 7.62, 8.58], [6.65, 9.55, 4.88], [0.5, 9.24, 8.44], [8.92, 2.46, 9.03], [1.19, 2.07, 7.96], [4.37, 5.93, 0.74], [1.26, 1.83, 3.59], [9.33, 10.08, 5.99], [4.16, 2.92, 7.51], [4.99, 6.56, 7.92], [7.59, 1.42, 2.63], [4.15, 3.55, 2.36], [5.7, 4.6, 5.07], [1.27, 6.95, 2.57], [1.79, 5.27, 9.7], [4.61, 3.97, 8.77], [6.02, 8.08, 5.52], [3.35, 2.23, 1.38], [3.15, 6.05, 5.24]], "Co": [[7.6, 6.0, 1.23], [1.81, 1.09, 1.88], [5.81, 4.51, 0.0], [3.76, 1.86, 3.43], [3.04, 1.28, 7.47], [2.05, 7.82, 5.72], [3.73, 5.76, 9.15], [9.26, 6.39, 5.33], [6.59, 9.99, 2.17], [10.24, 1.22, 4.9], [8.17, 7.09, 9.46], [6.48, 7.78, 7.76], [7.48, 8.62, 0.63], [9.55, 5.79, 3.1], [1.86, 9.58, 10.06], [8.01, 8.55, 5.93], [0.12, 3.82, 8.28], [10.32, 8.28, 6.77], [9.13, 9.68, 2.0], [4.23, 7.49, 6.38], [4.94, 8.92, 3.97], [5.99, 3.19, 3.61], [1.43, 5.61, 4.19], [4.42, 4.85, 6.74], [3.33, 5.68, 2.5], [2.12, 3.46, 2.71], [5.07, 7.55, 1.88]], "Fe": [[4.93, 2.46, 5.68], [2.53, 9.25, 7.55], [9.85, 8.99, 10.23], [4.09, 8.28, 9.07], [5.85, 6.99, 10.03], [4.37, 1.92, 9.45], [9.29, 1.97, 7.02], [6.81, 6.22, 5.99], [2.22, 1.48, 9.88], [9.79, 7.31, 1.45], [2.49, 3.62, 8.52], [3.82, 4.33, 4.3], [1.27, 8.99, 1.94], [10.33, 3.66, 3.58], [9.54, 4.18, 5.91], [1.65, 7.47, 8.92], [8.25, 4.24, 9.94], [9.62, 1.67, 2.48], [0.78, 0.32, 6.91], [6.6, 5.15, 8.25], [1.14, 5.26, 1.54], [10.27, 0.9, 9.14], [7.44, 0.88, 6.01], [5.81, 0.87, 3.99], [8.12, 3.57, 2.01], [8.36, 1.1, 0.4], [2.56, 7.16, 0.72], [3.31, 4.09, 0.48], [7.63, 4.97, 4.06], [7.14, 3.67, 6.2], [5.04, 6.47, 4.37], [5.87, 10.01, 9.85], [8.35, 0.01, 4.04], [8.19, 2.51, 4.4], [2.93, 7.76, 3.47], [5.68, 5.14, 2.3], [8.84, 5.96, 7.58], [10.22, 5.89, 9.78]], "Sc": [[5.82, 2.14, 1.2], [8.25, 9.73, 8.25], [2.57, 10.28, 4.69], [1.43, 5.74, 7.06], [1.94, 2.95, 5.72], [0.36, 3.08, 0.48], [7.39, 7.65, 3.32], [3.91, 9.94, 1.46], [6.58, 2.26, 8.35], [5.14, 10.04, 6.89], [0.02, 8.41, 4.19]]}}, "density": {"method": "The volume that VASP's r²SCAN gave after the learned potential's quench.", "known_error": "Against 31 measured amorphous metals it was 3% high on average, and its root-mean-square error in a change was 9%.", "g_per_cm3": 6.72}}